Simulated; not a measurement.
{"formula": "VNi3", "space_group": "I4/mmm", "property": "relaxed structure and ground state", "method": {"name": "r²SCAN+D4", "program": "dft", "in_general": "The crystal is relaxed with density functional theory in a plane-wave PAW code, using r²SCAN+D4, with spin. That is r²SCAN, a meta-GGA functional, with the D4 correction for dispersion forces. DFT starts from a learned potential's guess (PET-MAD or PET-OMat) where that lies near the starting structure, and from the starting structure too where the guess goes far. A few collinear magnetic orders are tried wherever a moment survives, and the relaxation keeps the starting symmetry unless such an order lowers it. All this is at 0 K, for perfectly ordered crystals, without zero-point energy, spin–orbit coupling or a Hubbard U. D4 adds an attraction between pairs of atoms, whose strength goes by their elements, their numbers of neighbours and their estimated charges, and a term for triples. For many elements the pairs' strength can change abruptly with the number of neighbours, which put steps of up to 40 meV per atom in the energies of their measured crystals as we scaled the cells. Such steps turned up with Be, Na, Mg, K, Ca, Cr, Mn, Fe, Co, Ni, Rb, Sr, Tc, Ru, Pd, In, Sn, Cs, Ba, Eu, Re, Os, Tl and Pb, though seldom with some of them. Smaller ones, of up to about 7 meV per atom, also turned up with some of the other elements, most often Mo and W."}, "notes": ["The dispersion term of r²SCAN+D4 can change abruptly with an atom's number of neighbours. As we scaled measured crystals' cells, this put steps of up to 12 meV per atom in the energies of some with Ni. We didn't check this crystal or its elements' references for such a step. One could make its cell and energy wrong."], "values": {"volume_Å3_per_atom": 10.77, "density_g_per_cm3": 8.75, "formation_energy_eV_per_atom": -0.225, "band_gap_eV": 0.0, "magnetic_order": "none"}, "structure": {"cell": {"a": 3.481, "c": 7.112}, "sites": [["V", "2a", 0, 0, 0], ["Ni", "2b", 0, 0, 0.5], ["Ni", "4d", 0, 0.5, 0.25]], "relaxed_in": "r²SCAN+D4", "starting_structure": "a measured one from the Crystallography Open Database", "before_relaxation": {"space_group": "I4/mmm", "cell": {"a": 3.54, "c": 7.22}, "sites": [["V", "2a", 0, 0, 0], ["Ni", "2b", 0, 0, 0.5], ["Ni", "4d", 0, 0.5, 0.25]]}}, "measured": ["Measured at an unlisted temperature: a = 3.540 Å and c = 7.220 Å (High Temp. Alloys: Theory Des., Conf. Proc., page 115, 1984; COD 1537762). The relaxed volume is 4.8% smaller."], "notes_on_the_results": {"notes": ["Relaxed VNi₃: space group I4/mmm, 4 atoms in the primitive cell, 10.77 Å³ per atom, 8.75 g/cm³", "Neighbours: V has 12 Ni (4 at 2.46 and 8 at 2.49 Å) [cuboctahedron]. Ni1 has 4 V at 2.46 Å and 8 Ni at 2.49 Å [cuboctahedron]. Ni2 has 8 Ni (4 at 2.46 and 4 at 2.49 Å) and 4 V at 2.49 Å [cuboctahedron]. The shortest V–V distance is 3.48 Å.", "Formation energy: −0.225 eV per atom, from bcc V (space group Im-3m) and ferromagnetic fcc Ni (space group Fm-3m).", "Magnetism: no moments. No lower state came from starting with parallel or opposed spins.", "Band gap (r²SCAN+D4): none, so it is a metal. The density of states at the Fermi level, averaged over about 0.1 eV, is 0.55 per eV per atom."]}, "run_times": {"this_calculation": ["r²SCAN+D4 single point, 9 runs: from 4 s (4 atoms, 800 k-points, light settings) to 12 s (8 atoms, 432 k-points, spin-polarised, light settings) on 4 vCPUs (AMD EPYC), summing to 57 s.", "r²SCAN+D4 single point (8 atoms, 500 k-points, spin-polarised, light settings): 17 s on 16 vCPUs (Intel Xeon).", "r²SCAN+D4 relaxation (4 atoms, 864 k-points, 6 steps): 7 s on 4 vCPUs (AMD EPYC).", "r²SCAN+D4 relaxation (4 atoms, 4,800 k-points, 7 steps): 9 s on 16 vCPUs (AMD EPYC).", "r²SCAN+D4 single point with band energies (4 atoms, 1,024 k-points, bands at 399 k-points): 8 s on 4 vCPUs (AMD EPYC).", "Together these used 12 vCPU-minutes."]}}